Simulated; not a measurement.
{"formula": "Cs2CuCl3", "space_group": "C2/c", "property": "relaxed structure and formation energy", "method": {"name": "r²SCAN+rVV10", "program": "dft"}, "notes": ["A learned potential took the relaxation's first steps, and DFT finished it. No distortion of lower symmetry was looked for, except any that an order of spins or orbitals brings, so the crystal may be unstable against one.", "The hull is built from a list of measured and predicted phases of these elements, in the same method. Most of those were relaxed by a learned potential and then loosely by DFT, which in a few left the potential's cell as it was.", "In our tests the cohesive energies of 22 transition metals missed by 0.4 eV per atom on average, and a compound carries its elements' errors in proportion.", "A label such as Cl1 counts that element's sites, in the structure's order.", "The formation energy is relative to bcc Cs, fcc Cu and Cl₂ molecules.", "r²SCAN binds monovalent Cu in halides too weakly against divalent Cu and the metal, by 0.3 to 0.5 eV for each Cu atom in our tests against measurement. So it makes the real CuCl, CuBr and CuI unstable, and halides with less Cu too stable.", "r²SCAN+rVV10 puts Cu's and Ag's filled d levels too high, so such a compound's gap is typically 1 to 2 eV too narrow, and can close."], "structure": {"cell": {"a": 11.016, "b": 8.253, "c": 9.224, "beta": 115.12}, "sites": [["Cs", "8f", 0.152, 0.2001, 0.1608], ["Cu", "4e", 0, 0.5848, 0.25], ["Cl", "4e", 0, 0.8552, 0.25], ["Cl", "8f", 0.1487, 0.4465, 0.4561]], "relaxed_in": "r²SCAN+rVV10", "before_relaxation": {"source": "a calculated one from the Alexandria database", "space_group": "C2/c", "cell": {"a": 12.047, "b": 8.381, "c": 9.433, "beta": 116.28}, "sites": [["Cs", "8f", 0.1563, 0.1992, 0.1651], ["Cu", "4e", 0, 0.6004, 0.25], ["Cl", "4e", 0, 0.8679, 0.25], ["Cl", "8f", 0.147, 0.4574, 0.4449]]}}, "values": {"formation_energy_eV_per_atom": -1.774, "energy_above_hull_meV_per_atom": 17, "cohesive_energy_eV_per_atom": 3.38, "band_gap_eV": 3.02, "gap_is_direct": true, "least_direct_gap_eV": 3.02, "density_g_per_cm3": 3.81, "volume_Å3_per_atom": 31.64, "magnetic_order": "none", "dimensions_of_bonding": 3, "is_polar": false, "nearest_neighbours_Å": {"Cu–Cl": 2.23, "Cs–Cl": 3.41}, "neighbours": {"Cs": "8 Cl at 3.41 to 3.79 Å and 1 Cu at 3.69 Å", "Cu": "3 Cl at 2.23 Å [CuCl₃ trigonal plane]", "Cl1": "1 Cu at 2.23 Å and 6 Cs (2 at 3.46, 2 at 3.57 and 2 at 3.79 Å)", "Cl2": "1 Cu at 2.23 Å and 5 Cs at 3.41 to 3.64 Å"}, "lowest_mixture_of_other_formulas": [{"formula": "CsCl", "space_group": "Pm-3m", "share_of_atoms": 0.467, "formation_energy_eV_per_atom": -2.341, "structure_is_from": "the Materials Project"}, {"formula": "Cs3Cu3Cl8", "space_group": "C2/c", "share_of_atoms": 0.467, "formation_energy_eV_per_atom": -1.496, "structure_is_by_analogy": true}, {"formula": "Cu", "share_of_atoms": 0.067}], "energy_above_that_mixture_meV_per_atom": 17}, "notes_on_the_results": {"notes": ["Another structure of this formula, one built by analogy with a form of Cs₂AgCl₃, in space group Pnma, lies 9 meV per atom above the crystal.", "No moments survive from a start with parallel spins.", "The band gap is direct, at Γ."], "on_the_method": {"known_error": "On compounds with a large volume per atom in our tests, it missed measured formation enthalpies by 0.06 eV per atom and volumes by 1.7% on average. Its competing phases and elements may have used any of our builds. Put on one zero, their energies agreed within 0.13 meV per atom in nine of ten, but about one magnetic run in fifty ended in another state."}}, "run_times": {"relaxation_and_ground_state": ["The learned potential PET-MAD, first guess at the structure, which DFT may not use (12 atoms): 12 s on 4 vCPUs (AMD EPYC).", "r²SCAN+rVV10 single point (12 atoms, 30 k-points, spin-polarised): 9 s on 4 vCPUs (AMD EPYC).", "r²SCAN+rVV10 single point (12 atoms, 100 k-points): 12 s on 16 vCPUs (Intel Xeon).", "r²SCAN+rVV10 relaxation (12 atoms, 30 k-points, 5 steps): 12 s on 16 vCPUs (Intel Xeon).", "r²SCAN+rVV10 single point with band energies (12 atoms, 36 k-points, bands at 61 k-points): 15 s on 16 vCPUs (Intel Xeon).", "r²SCAN+rVV10 single point with band energies (12 atoms, 36 k-points, bands at 6 k-points): 7 s on 4 vCPUs (Intel Xeon).", "Together these used 12 vCPU-minutes."]}}